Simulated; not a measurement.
{"formula": "Ca2B2O5", "space_group": "P2_12_12_1", "property": "spin–orbit splittings at the band edges", "method": {"name": "r²SCAN with spin–orbit coupling", "program": "dft", "known_error": "In our tests on 11 semiconductors with no atom heavier than tellurium, r²SCAN's split-off energies were typically 5% under the measured ones (in Carrier and Wei, arXiv:cond-mat/0403409), while its gaps are usually too narrow, and its spin splittings have had only one test against measurement (Sakano et al., arXiv:1205.3005)."}, "notes": ["The bands, and so the gap, were made self-consistent with spin–orbit coupling, with no atom moved.", "Coordinates of k are in the reciprocal axes of the conventional cell.", "The remaining notes are on the crystal's structure and ground state.", "The gap in r²SCAN is typically 20 to 30% too narrow, by our tests."], "structure": {"cell": {"a": 3.545, "b": 6.342, "c": 19.219}, "sites": [["Ca", "4a", 0.2044, 0.1985, 0.2893], ["Ca", "4a", 0.2024, 0.0583, 0.5619], ["B", "4a", 0.1438, 0.4987, 0.5825], ["B", "4a", 0.1845, 0.2844, 0.8437], ["O", "4a", 0.0017, 0.2021, 0.9039], ["O", "4a", 0.188, 0.5151, 0.3523], ["O", "4a", 0.2004, 0.4422, 0.5153], ["O", "4a", 0.2072, 0.3599, 0.635], ["O", "4a", 0.2092, 0.1748, 0.7831]], "relaxed_in": "r²SCAN", "starting_structure": "a measured one from the Crystallography Open Database"}, "values": {"r²SCAN_gap_without_the_coupling_eV": 5.4, "r²SCAN_gap_with_the_coupling_eV": 5.4, "valence_top_at": "near k = (0, 0.43, 0)", "conduction_bottom_at": "Γ", "valence_spin_splitting_meV": 1, "conduction_spin_splitting_meV": 0, "conduction_spin_splitting_coefficient_α_eV_Å": "under 0.05"}, "ground_state": {"method": "r²SCAN", "program": "dft", "energy_above_hull_meV_per_atom": 0, "magnetic_order": "none"}, "notes_on_the_results": {"notes": ["Without the coupling, neither edge is a threefold level that lies clear of the other bands, so no split-off energy is given.", "Spins at the valence edge: the band's two branches lie within 1 meV of each other. The edge lies 0.072 Å⁻¹ from the zone-boundary point k = (0, 0.5, 0), where time reversal makes them meet, and 4.6 meV higher than the band there. That is more than the splitting, so the edge has been moved by something else, and no Rashba coefficient describes it.", "Spins at the conduction edge: the band's two branches lie within 1 meV of each other. Near Γ they have no splitting that is linear in k, or one with a coefficient under 0.05 eV Å."]}, "run_times": {"this_property": ["r²SCAN+SOC single point with band energies (36 atoms, 24 k-points, with a search for the band edges): 33 min on 16 vCPUs (Intel Xeon)."]}}